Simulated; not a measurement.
{"formula": "AuPSe", "space_group": "Pca2_1", "property": "Bader charges", "method": {"name": "r²SCAN+rVV10, with Bader's analysis of the density", "program": "our DFT code", "known_error": "In our tests on over 100 crystals, our DFT code's and VASP's mean charges of an element differed by 0.01 e in the median, and by about 0.3 e at most, in perchlorates, where our DFT code's match a calculation with all the electrons."}, "notes": ["A Bader charge is not an oxidation state: in a salt it's usually smaller, and in an alloy it also counts how the atoms share the space.", "Our own script averages the atoms' charges, and gives any maximum of the density on a bond between two like atoms of a non-metal or metalloid to those atoms.", "The values leave out spin–orbit coupling."], "caution": "The crystal's structure or ground state is in some doubt; see the notes after the results.", "structure": {"cell": {"a": 7.961, "b": 5.852, "c": 5.685}, "sites": [["Au", "4a", 0.0022, 0.2317, 0], ["P", "4a", 0.0927, 0.1363, 0.3881], ["Se", "4a", 0.0931, 0.6418, 0.0922]], "relaxed_in": "r²SCAN+rVV10", "starting_structure": "a calculated one from the Alexandria database"}, "values": {"mean_charges_e": {"Au": 0.0, "P": 0.23, "Se": -0.22}, "mean_basin_volumes_Å3": {"Au": 22.1, "P": 20.0, "Se": 24.1}}, "ground_state": {"method": "r²SCAN+rVV10", "program": "our DFT code", "energy_above_hull_meV_per_atom": 61, "magnetic_order": "none"}, "notes_on_the_results": {"notes": ["The remaining notes are on the crystal's structure and ground state.", "In r²SCAN+rVV10, a gap as narrow as this crystal's is often half the real one, or less."]}, "run_times": {"this_property": ["Our DFT code, r²SCAN+rVV10 single point with Bader charges (12 atoms, 150 k-points): 58 s on 4 vCPUs (AMD EPYC)."]}}